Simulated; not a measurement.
{"formula": "ZrNbP", "space_group": "Pnma", "property": "shifts of the vibrations at Γ with pressure", "method": {"name": "harmonic modes at Γ, from force constants by perturbation theory in r²SCAN, in cells with 2% less and more volume, with the shape and atoms relaxed", "program": "The DFT code, with our own scripts for the modes and their slopes", "known_error": "In our only test on a metal, Sb, the slope was nearly twice the measured one, while in 14 insulators without moments, half of 62 measured slopes, all under 10 cm⁻¹ per GPa, were met within 0.4."}, "notes": ["A Grüneisen parameter is −d ln ν/d ln V, and a slope is that times the frequency over the bulk modulus, both at zero pressure and 0 K.", "In our tests, two codes' Grüneisen parameters differed by up to 0.15 for lines above 170 cm⁻¹, and mostly by up to 0.4 for those from 90 to 150, and none under 90 was compared. For a line near 90 cm⁻¹ that pressure softens fast, they were −5.9 and −4.4.", "In our tests on 20 non-magnetic metals in r²SCAN, 1.5 times the k-points along each axis changed the highest line's Grüneisen parameter by 3% or less in 18, and by 10 and 14% in the other two.", "The k-points can move a metal's low modes far: in our tests a denser mesh raised one by half in one metal, and made a large imaginary one real in another."], "caution": "Some of these results are doubtful; see the notes after them.", "structure": {"cell": {"a": 6.893, "b": 3.577, "c": 8.32}, "sites": [["Zr", "4c", 0.0357, 0.25, 0.1687], ["Nb", "4c", 0.1383, 0.25, 0.5597], ["P", "4c", 0.2605, 0.25, 0.858]], "relaxed_in": "r²SCAN", "starting_structure": "a measured one from the Crystallography Open Database"}, "values": {"highest_mode_slope_cm-1_per_GPa": 3.8, "highest_mode_gruneisen_parameter": 1.77, "least_gruneisen_parameter_of_modes_from_50_cm-1": 1.2, "modes": [{"frequency_cm-1": 118, "symmetry": "Ag", "allowed_in": "Raman", "gruneisen_parameter": 2.0, "slope_cm-1_per_GPa": 1.3, "kinetic_energy_and_motion": "Zr 76%, P 17%"}, {"frequency_cm-1": 135, "symmetry": "B3u", "allowed_in": "infrared", "gruneisen_parameter": 1.8, "slope_cm-1_per_GPa": 1.4, "kinetic_energy_and_motion": "Zr 92%"}, {"frequency_cm-1": 136, "symmetry": "B1u", "allowed_in": "infrared", "gruneisen_parameter": 1.3, "slope_cm-1_per_GPa": 1.0, "kinetic_energy_and_motion": "Nb 62%, Zr 31%"}, {"frequency_cm-1": 144, "symmetry": "Au", "allowed_in": "neither Raman nor infrared", "gruneisen_parameter": 1.4, "slope_cm-1_per_GPa": 1.1, "kinetic_energy_and_motion": "Nb 86%"}, {"frequency_cm-1": 155, "symmetry": "B1g", "allowed_in": "Raman", "gruneisen_parameter": 1.6, "slope_cm-1_per_GPa": 1.4, "kinetic_energy_and_motion": "Zr 90%"}, {"frequency_cm-1": 161, "symmetry": "Ag", "allowed_in": "Raman", "gruneisen_parameter": 1.2, "slope_cm-1_per_GPa": 1.1, "kinetic_energy_and_motion": "Zr 50%, Nb 33%, P 17%"}, {"frequency_cm-1": 169, "symmetry": "B2g", "allowed_in": "Raman", "gruneisen_parameter": 1.9, "slope_cm-1_per_GPa": 1.8, "kinetic_energy_and_motion": "Zr 93%"}, {"frequency_cm-1": 176, "symmetry": "Au", "allowed_in": "neither Raman nor infrared", "gruneisen_parameter": 1.87, "slope_cm-1_per_GPa": 1.8, "kinetic_energy_and_motion": "Zr 93%"}, {"frequency_cm-1": 179, "symmetry": "B2g", "allowed_in": "Raman", "gruneisen_parameter": 1.87, "slope_cm-1_per_GPa": 1.9, "kinetic_energy_and_motion": "Zr 92%"}, {"frequency_cm-1": 181, "symmetry": "B3u", "allowed_in": "infrared", "gruneisen_parameter": 1.71, "slope_cm-1_per_GPa": 1.7, "kinetic_energy_and_motion": "Nb 47%, Zr 46%"}, {"frequency_cm-1": 185, "symmetry": "B3g", "allowed_in": "Raman", "gruneisen_parameter": 1.88, "slope_cm-1_per_GPa": 1.9, "kinetic_energy_and_motion": "Zr 99%"}, {"frequency_cm-1": 194, "symmetry": "Ag", "allowed_in": "Raman", "gruneisen_parameter": 1.45, "slope_cm-1_per_GPa": 1.6, "kinetic_energy_and_motion": "Nb 49%, Zr 40%"}, {"frequency_cm-1": 200, "symmetry": "B1u", "allowed_in": "infrared", "gruneisen_parameter": 1.6, "slope_cm-1_per_GPa": 1.8, "kinetic_energy_and_motion": "Zr 65%, Nb 28%"}, {"frequency_cm-1": 204, "symmetry": "B3g", "allowed_in": "Raman", "gruneisen_parameter": 1.48, "slope_cm-1_per_GPa": 1.7, "kinetic_energy_and_motion": "Nb 81%, P 18%"}, {"frequency_cm-1": 205, "symmetry": "B2u", "allowed_in": "infrared", "gruneisen_parameter": 1.69, "slope_cm-1_per_GPa": 1.9, "kinetic_energy_and_motion": "Nb 51%, Zr 49%"}, {"frequency_cm-1": 206, "symmetry": "B1u", "allowed_in": "infrared", "gruneisen_parameter": 1.82, "slope_cm-1_per_GPa": 2.1, "kinetic_energy_and_motion": "Zr 58%, Nb 40%"}, {"frequency_cm-1": 213, "symmetry": "B1g", "allowed_in": "Raman", "gruneisen_parameter": 1.49, "slope_cm-1_per_GPa": 1.8, "kinetic_energy_and_motion": "Nb 91%"}, {"frequency_cm-1": 215, "symmetry": "B3u", "allowed_in": "infrared", "gruneisen_parameter": 1.82, "slope_cm-1_per_GPa": 2.2, "kinetic_energy_and_motion": "Nb 96%"}, {"frequency_cm-1": 219, "symmetry": "B2g", "allowed_in": "Raman", "gruneisen_parameter": 1.4, "slope_cm-1_per_GPa": 1.7, "kinetic_energy_and_motion": "Nb 75%, P 17%"}, {"frequency_cm-1": 230, "symmetry": "Ag", "allowed_in": "Raman", "gruneisen_parameter": 1.98, "slope_cm-1_per_GPa": 2.5, "kinetic_energy_and_motion": "Nb 71%, Zr 22%"}, {"frequency_cm-1": 244, "symmetry": "B2g", "allowed_in": "Raman", "gruneisen_parameter": 1.9, "slope_cm-1_per_GPa": 2.6, "kinetic_energy_and_motion": "Nb 95%"}, {"frequency_cm-1": 287, "symmetry": "B3u", "allowed_in": "infrared", "gruneisen_parameter": 1.83, "slope_cm-1_per_GPa": 2.9, "kinetic_energy_and_motion": "P 83%, Zr 17%; stretches Zr–P"}, {"frequency_cm-1": 296, "symmetry": "B2g", "allowed_in": "Raman", "gruneisen_parameter": 1.77, "slope_cm-1_per_GPa": 2.9, "kinetic_energy_and_motion": "P 78%, Nb 21%; stretches Zr–P"}, {"frequency_cm-1": 301, "symmetry": "B1u", "allowed_in": "infrared", "gruneisen_parameter": 1.63, "slope_cm-1_per_GPa": 2.7, "kinetic_energy_and_motion": "P 91%; stretches Zr–P"}, {"frequency_cm-1": 301, "symmetry": "Ag", "allowed_in": "Raman", "gruneisen_parameter": 1.78, "slope_cm-1_per_GPa": 3.0, "kinetic_energy_and_motion": "P 74%; stretches Zr–P"}, {"frequency_cm-1": 330, "symmetry": "Au", "allowed_in": "neither Raman nor infrared", "gruneisen_parameter": 1.52, "slope_cm-1_per_GPa": 2.8, "kinetic_energy_and_motion": "P 93%; stretches Zr–P and Nb–P"}, {"frequency_cm-1": 336, "symmetry": "B2u", "allowed_in": "infrared", "gruneisen_parameter": 1.54, "slope_cm-1_per_GPa": 2.9, "kinetic_energy_and_motion": "P 85%; stretches Zr–P"}, {"frequency_cm-1": 339, "symmetry": "B1g", "allowed_in": "Raman", "gruneisen_parameter": 1.65, "slope_cm-1_per_GPa": 3.1, "kinetic_energy_and_motion": "P 82%; stretches Zr–P"}, {"frequency_cm-1": 342, "symmetry": "B3g", "allowed_in": "Raman", "gruneisen_parameter": 1.49, "slope_cm-1_per_GPa": 2.8, "kinetic_energy_and_motion": "P 82%, Nb 18%; stretches Zr–P and Nb–P"}, {"frequency_cm-1": 353, "symmetry": "B2g", "allowed_in": "Raman", "gruneisen_parameter": 1.81, "slope_cm-1_per_GPa": 3.6, "kinetic_energy_and_motion": "P 95%; stretches Nb–P"}, {"frequency_cm-1": 369, "symmetry": "B3u", "allowed_in": "infrared", "gruneisen_parameter": 1.77, "slope_cm-1_per_GPa": 3.6, "kinetic_energy_and_motion": "P 90%; stretches Nb–P"}, {"frequency_cm-1": 381, "symmetry": "B1u", "allowed_in": "infrared", "gruneisen_parameter": 1.76, "slope_cm-1_per_GPa": 3.7, "kinetic_energy_and_motion": "P 78%, Nb 22%; stretches Nb–P"}, {"frequency_cm-1": 387, "symmetry": "Ag", "allowed_in": "Raman", "gruneisen_parameter": 1.77, "slope_cm-1_per_GPa": 3.8, "kinetic_energy_and_motion": "P 74%, Nb 25%; stretches Nb–P"}], "bulk_modulus_GPa": 180, "percent_change_of_axes_for_1_percent_of_volume": {"a": 0.33, "b": 0.33, "c": 0.34}}, "ground_state": {"method": "r²SCAN", "program": "dft", "energy_above_hull_meV_per_atom": 0, "magnetic_order": "none"}, "notes_on_the_results": {"notes": ["If it's really a metal, free electrons largely hide the infrared lines.", "A separate calculation of its harmonic spectrum, by frozen waves, found no imaginary mode at its own wavevectors."]}, "run_times": {"this_property": ["r²SCAN relaxation in a fixed cell, 6 runs (12 atoms, 420 k-points): from 12 s (2 steps) to 22 s (5 steps) on 16 vCPUs (AMD EPYC), summing to 1.7 min.", "r²SCAN DFPT Γ-point phonons with their ground state, 3 runs (12 atoms, 420 k-points): 12 to 14 min each on 16 vCPUs (AMD EPYC), summing to 39 min.", "Together these used 11 vCPU-hours."]}}